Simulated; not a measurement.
{"formula": "La2Pd2GeSb", "space_group": "P-6m2", "property": "Bader charges", "method": {"name": "r²SCAN, with Bader's analysis of the density", "program": "our DFT code", "known_error": "In our tests on over 100 crystals, our DFT code's and VASP's mean charges of an element differed by 0.01 e in the median, and by about 0.3 e at most, in perchlorates, where our DFT code's match a calculation with all the electrons."}, "notes": ["A Bader charge is not an oxidation state: in a salt it's usually smaller, and in an alloy it also counts how the atoms share the space.", "Our own script averages the atoms' charges, and gives any maximum of the density on a bond between two like atoms of a non-metal or metalloid to those atoms.", "Electrons between the atoms, as in an electride, count as an atom's unless the density has a maximum there.", "The values leave out spin–orbit coupling."], "values": {"mean_charges_e": {"La": 1.63, "Pd": -0.88, "Ge": -0.84, "Sb": -0.66}, "mean_basin_volumes_Å3": {"La": 22.7, "Pd": 23.9, "Ge": 24.9, "Sb": 29.2}}, "structure": {"cell": {"a": 4.479, "c": 8.471}, "sites": [["La", "2g", 0, 0, 0.2632], ["Pd", "1c", "1/3", "2/3", 0], ["Pd", "1f", "2/3", "1/3", 0.5], ["Ge", "1d", "1/3", "2/3", 0.5], ["Sb", "1e", "2/3", "1/3", 0]], "relaxed_in": "r²SCAN", "starting_structure": "a calculated one from the Open Quantum Materials Database"}, "ground_state": {"method": "r²SCAN", "program": "our DFT code", "energy_above_hull_meV_per_atom": 24, "magnetic_order": "none"}, "run_times": {"this_property": ["Our DFT code, r²SCAN single point with Bader charges (6 atoms, 726 k-points): 19 s on 4 vCPUs (AMD EPYC)."]}}